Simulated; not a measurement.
{"formula": "Pb5Zr3Ti2O15", "space_group": "Cm", "property": "Bader charges", "method": {"name": "r²SCAN, with Bader's analysis of the density", "program": "our DFT code", "known_error": "In our tests on over 100 crystals, our DFT code's and VASP's mean charges of an element differed by 0.01 e in the median, and by about 0.3 e at most, in perchlorates, where our DFT code's match a calculation with all the electrons."}, "notes": ["Sites are numbered by element in the order of the structure's list, and are given only where an element's atoms differ by 0.05 e or more.", "A Bader charge is not an oxidation state: in a salt it's usually smaller, and in an alloy it also counts how the atoms share the space.", "Our own script averages the atoms' charges, and gives any maximum of the density on a bond between two like atoms of a non-metal or metalloid to those atoms.", "The values leave out spin–orbit coupling.", "The remaining notes are on the crystal's structure and ground state.", "In a wide-gap oxide of Ti, V, Nb, Ta, Mo or W, the gap in r²SCAN is typically 0 to 15% below the measured edge of absorption, by our tests.", "With spin–orbit coupling a gap in r²SCAN is usually too narrow, so it needn't be nearer the real one than the gap without."], "values": {"mean_charges_e": {"Pb": 1.39, "Zr": 2.65, "Ti": 2.32, "O": -1.3}, "charges_of_unlike_sites_e": {"O1": -1.27, "O2": -1.32, "O3": -1.27, "O4": -1.32, "O5": -1.34, "O6": -1.33, "O7": -1.26, "O8": -1.26, "O9": -1.34, "O10": -1.34}, "mean_basin_volumes_Å3": {"Pb": 20.7, "Zr": 10.0, "Ti": 7.1, "O": 13.2}}, "structure": {"cell": {"a": 17.286, "b": 5.779, "c": 7.194, "beta": 105.52}, "sites": [["Pb", "2a", 0, 0, 0], ["Pb", "2a", 0.1833, 0, 0.8013], ["Pb", "2a", 0.3999, 0, 0.6043], ["Pb", "2a", 0.5895, 0, 0.4035], ["Pb", "2a", 0.7812, 0, 0.1879], ["Zr", "2a", 0.3885, 0, 0.0543], ["Zr", "2a", 0.7892, 0, 0.6551], ["Zr", "2a", 0.9903, 0, 0.454], ["Ti", "2a", 0.1926, 0, 0.2646], ["Ti", "2a", 0.5919, 0, 0.8634], ["O", "2a", 0.0918, 0, 0.3165], ["O", "2a", 0.2809, 0, 0.1229], ["O", "2a", 0.4908, 0, 0.9157], ["O", "2a", 0.6837, 0, 0.729], ["O", "2a", 0.8813, 0, 0.5072], ["O", "4b", 0.0426, 0.2635, 0.6335], ["O", "4b", 0.1386, 0.2482, 0.021], ["O", "4b", 0.236, 0.2525, 0.4132], ["O", "4b", 0.3436, 0.2383, 0.8215], ["O", "4b", 0.4469, 0.2581, 0.2245]], "relaxed_in": "r²SCAN", "starting_structure": "a calculated one from the Materials Project"}, "ground_state": {"method": "r²SCAN", "program": "our DFT code", "energy_above_hull_meV_per_atom": 33, "magnetic_order": "none"}, "run_times": {"this_property": ["Our DFT code, r²SCAN single point with Bader charges (25 atoms, 120 k-points): 23 s on 16 vCPUs (AMD EPYC)."]}}